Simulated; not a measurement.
{"formula": "Ti3NbC", "space_group": "C2/m", "property": "plasma frequency and Fermi velocity", "method": {"name": "r²SCAN", "program": "The DFT code and BoltzTraP2 26.3.1", "known_error": "In our tests on 28 metals, its plasma frequencies missed the measured ones by 13% in the median and were mostly too high, most of all in the magnets Fe and FeSn, at 1.7 and 2.6 times the measured."}, "notes": ["BoltzTraP2 interpolated the bands from 2806 irreducible k-points. The sums over the Fermi surface are at 300 K, without spin–orbit coupling. The plasma frequency is Drude's, unscreened. All electrons are taken to have one mean free path λ, which isn't calculated. Correlations that make electrons heavier are left out."], "values": {"plasma_frequency_eV": 2.58, "rms_fermi_velocity_1e5_m_per_s": 2.18, "resistivity_times_mean_free_path_1e-16_ohm_m2": 17.3, "lowest_plasma_frequency_eV": 2.37, "highest_plasma_frequency_eV": 2.68, "resistivity_times_mean_free_path_along_best_axis_1e-16_ohm_m2": 15.8, "resistivity_times_mean_free_path_along_worst_axis_1e-16_ohm_m2": 19.4}, "structure": {"cell": {"a": 9.884, "b": 4.392, "c": 7.4, "beta": 111.72}, "sites": [["Ti", "4i", 0.0994, 0, 0.2025], ["Ti", "4i", 0.1453, 0, 0.6598], ["Ti", "4i", 0.3568, 0, 0.0701], ["Nb", "4i", 0.383, 0, 0.5412], ["C", "4i", 0.1292, 0, 0.9361]], "relaxed_in": "r²SCAN", "starting_structure": "a calculated one from the Alexandria database"}, "ground_state": {"method": "r²SCAN", "program": "dft", "energy_above_hull_meV_per_atom": 98, "magnetic_order": "none"}, "notes_on_the_results": {"notes": ["The plasma frequency is 2.37 eV at 9° from c and 2.68 across that direction, with a root mean square of 2.58. On their own k-mesh, these sums have 0.80 states per eV and atom at the Fermi level.", "The resistivity times λ is 15.8 × 10⁻¹⁶ Ω m² along b, 17.2 at 13° from the normal to the bc plane and 19.4 at 13° from c, with a harmonic mean of 17.3."]}, "run_times": {"this_property": ["r²SCAN single point with band energies, 8 runs (10 atoms, 288 k-points): from 10 s (bands at 137 k-points) to 32 s (bands at 320 k-points) on 16 vCPUs, summing to 2.8 min.", "BoltzTraP2, band interpolation and Boltzmann transport, 4 runs (10 atoms, 7 bands): from 4 s (137 irreducible k-points) to 45 s (2,806 irreducible k-points) on 4 vCPUs (AMD EPYC), summing to 61 s.", "Together these used 49 vCPU-minutes."]}}